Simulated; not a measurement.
{"formula": "MgRhGe2", "space_group": "Cmcm", "property": "electric field gradients and quadrupole couplings", "method": {"name": "r²SCAN", "program": "dft", "known_error": "In our tests on 74 crystals, 83 quadrupole couplings of various elements lay typically 10% from the measured ones, and within 25% four times in five, though small ones can be far off."}, "notes": ["The gradients are for atoms at rest. Vzz is the tensor's principal value of largest size. A coupling is the size of eQVzz/h, for the isotope's tabulated quadrupole moment Q (Stone, IAEA, INDC(NDS)-0833, 2021)."], "caution": "Some of these results are doubtful; see the notes after them.", "values": {"sites": {"Mg": {"Vzz_1e21_V_per_m2": -2.36, "asymmetry": 0.92, "Vzz_axis": "along b (towards a neighbouring Rh)", "isotope": "25Mg", "quadrupole_coupling_size_MHz": 11.3, "highest_NQR_line_MHz": 3.04}, "Rh": {"Vzz_1e21_V_per_m2": -2.37, "asymmetry": 0.07}, "Ge": {"Vzz_1e21_V_per_m2": 9.0, "asymmetry": 0.25, "isotope": "73Ge", "quadrupole_coupling_size_MHz": 42.6, "highest_NQR_line_MHz": 7.07}}}, "structure": {"cell": {"a": 3.789, "b": 9.224, "c": 7.572}, "sites": [["Mg", "4c", 0, 0.0702, 0.25], ["Rh", "4c", 0, 0.7861, 0.25], ["Ge", "8f", 0, 0.3582, 0.0415]], "relaxed_in": "r²SCAN", "starting_structure": "a calculated one from the Alexandria database"}, "ground_state": {"method": "r²SCAN", "program": "dft", "energy_above_hull_meV_per_atom": 43, "magnetic_order": "none"}, "notes_on_the_results": {"notes": ["At Rh and Ge, a coarser mesh of k-points may change the gradient by up to a quarter, or by 0.04 × 10²¹ V/m² where it is small.", "Where the asymmetry is near 1, Vzz's sign and axis say little."]}, "run_times": {"this_property": ["r²SCAN single point with electric field gradients, 2 runs (8 atoms): 12 s (1,512 k-points) and 26 s (2,916 k-points) on 16 vCPUs (AMD EPYC)."]}}